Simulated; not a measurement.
{"formula": "TaNbFe", "space_group": "I4mm", "property": "plasma frequency and Fermi velocity", "method": {"name": "r²SCAN", "program": "The DFT code and BoltzTraP2 26.3.1", "known_error": "In our tests on 28 metals, its plasma frequencies missed the measured ones by 13% in the median and were mostly too high, most of all in the magnets Fe and FeSn, at 1.7 and 2.6 times the measured."}, "notes": ["BoltzTraP2 interpolated the bands from 330 irreducible k-points. The sums over the Fermi surface are at 300 K, without spin–orbit coupling. The plasma frequency is Drude's, unscreened. All electrons are taken to have one mean free path λ, which isn't calculated. Correlations that make electrons heavier are left out.", "These are the figures of the magnetic order that is given, and can change much with that order.", "The remaining notes are on the crystal's structure and ground state.", "r²SCAN puts the magnetic metals Cr, Fe and Co too low in energy beside many of their compounds, so one that has been made can seem unstable, most of all where that element is among its competing phases.", "r²SCAN can give a metal moments that are too large, or that the real one lacks, and can choose the wrong order."], "structure": {"cell": {"a": 3.112, "c": 9.842}, "sites": [["Ta", "2a", 0, 0, 0], ["Nb", "2a", 0, 0, 0.3115], ["Fe", "2a", 0, 0, 0.6536]], "relaxed_in": "r²SCAN", "starting_structure": "a calculated one from the Alexandria database"}, "values": {"plasma_frequency_eV": 4.63, "rms_fermi_velocity_1e5_m_per_s": 5.54, "resistivity_times_mean_free_path_1e-16_ohm_m2": 13.7, "lowest_plasma_frequency_eV": 3.89, "highest_plasma_frequency_eV": 4.95, "resistivity_times_mean_free_path_along_best_axis_1e-16_ohm_m2": 12.0, "resistivity_times_mean_free_path_along_worst_axis_1e-16_ohm_m2": 18.9, "spin_polarisation_of_current_percent": -15}, "ground_state": {"method": "r²SCAN", "program": "dft", "energy_above_hull_meV_per_atom": 75, "magnetic_order": "ferromagnetic"}, "notes_on_the_results": {"notes": ["The plasma frequency is 4.95 eV in the ab plane and 3.89 along c, with a root mean square of 4.63.", "The resistivity times λ is 12.0 × 10⁻¹⁶ Ω m² in the ab plane and 18.9 along c, with a harmonic mean of 13.7.", "The mean plasma frequency is 3.02 eV for the majority spin and 3.51 eV for the minority spin, which add in squares. In these sums the two spins have 0.21 and 0.21 states per eV and atom, with root-mean-square velocities of 5.12 and 5.94 × 10⁵ m/s. With one relaxation time, the current's spin polarisation is 15%, in favour of the minority spin."]}, "run_times": {"this_property": ["r²SCAN single point with band energies, 3 runs (3 atoms, 4,608 k-points, spin-polarised): from 48 s (bands at 161 k-points) to 54 s (bands at 330 k-points) on 4 vCPUs (Intel Xeon), summing to 2.6 min.", "BoltzTraP2, band interpolation and Boltzmann transport, 2 runs (3 atoms, 8 bands): 10 s (161 irreducible k-points) and 10 s (330 irreducible k-points) on 4 vCPUs (AMD EPYC).", "Together these used 12 vCPU-minutes."]}}